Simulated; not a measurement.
{"formula": "C14H16O2Pd", "space_group": "C222_1", "property": "electric field gradients and quadrupole couplings", "method": {"name": "r²SCAN+rVV10", "program": "dft", "known_error": "In our tests on 74 crystals, 83 quadrupole couplings of various elements lay typically 10% from the measured ones, and within 25% four times in five, though small ones can be far off."}, "notes": ["The gradients are for atoms at rest. Vzz is the tensor's principal value of largest size. A coupling is the size of eQVzz/h, for the isotope's tabulated quadrupole moment Q (Stone, IAEA, INDC(NDS)-0833, 2021). A site's number counts its element's sites in the structure's order.", "Our tests had no ²H. Where water or a CH₃, NH₃ or NH₄ group turns, a measured coupling is an average, and can be far smaller.", "The remaining notes are on the crystal's structure and ground state.", "In a crystal of molecules, the gap in r²SCAN+rVV10 was typically 35 to 45% narrower than by G₀W₀ in our tests."], "caution": "Some of these results are doubtful; see the notes after them.", "structure": {"cell": {"a": 6.789, "b": 15.798, "c": 10.611}, "sites": [["Pd", "4b", 0, 0.1744, 0.25], ["H", "8c", 0.1104, 0.0525, 0.8108], ["H", "8c", 0.1109, 0.4337, 0.8279], ["H", "8c", 0.1583, 0.1235, 0.4654], ["H", "8c", 0.1614, 0.4866, 0.3578], ["H", "8c", 0.1807, 0.215, 0.6339], ["H", "8c", 0.1847, 0.2149, 0.8704], ["H", "8c", 0.1954, 0.1098, 0.0541], ["H", "8c", 0.2153, 0.472, 0.1163], ["C", "8c", 0.002, 0.3025, 0.1117], ["C", "8c", 0.1002, 0.0826, 0.3919], ["C", "8c", 0.1025, 0.074, 0.1184], ["C", "8c", 0.1808, 0.2927, 0.3162], ["C", "8c", 0.1829, 0.2927, 0.186], ["C", "8c", 0.2028, 0.0039, 0.1912], ["C", "8c", 0.2464, 0.471, 0.8275], ["O", "8c", 0.0034, 0.313, 0.9954]], "relaxed_in": "r²SCAN+rVV10", "starting_structure": "a measured one from the Crystallography Open Database"}, "values": {"sites": {"Pd": {"Vzz_1e21_V_per_m2": null}, "H1": {"Vzz_1e21_V_per_m2": 2.79, "asymmetry": 0.01, "isotope": "2H", "quadrupole_coupling_size_MHz": 0.193, "highest_NQR_line_MHz": 0.145}, "H2": {"Vzz_1e21_V_per_m2": 2.71, "asymmetry": 0.03, "isotope": "2H", "quadrupole_coupling_size_MHz": 0.187, "highest_NQR_line_MHz": 0.142}, "H3": {"Vzz_1e21_V_per_m2": 2.81, "asymmetry": 0.06, "isotope": "2H", "quadrupole_coupling_size_MHz": 0.194, "highest_NQR_line_MHz": 0.149}, "H4": {"Vzz_1e21_V_per_m2": 2.75, "asymmetry": 0.02, "isotope": "2H", "quadrupole_coupling_size_MHz": 0.19, "highest_NQR_line_MHz": 0.143}, "H5": {"Vzz_1e21_V_per_m2": 2.78, "asymmetry": 0.06, "isotope": "2H", "quadrupole_coupling_size_MHz": 0.192, "highest_NQR_line_MHz": 0.147}, "H6": {"Vzz_1e21_V_per_m2": 2.78, "asymmetry": 0.06, "isotope": "2H", "quadrupole_coupling_size_MHz": 0.192, "highest_NQR_line_MHz": 0.147}, "H7": {"Vzz_1e21_V_per_m2": 2.73, "asymmetry": 0.08, "isotope": "2H", "quadrupole_coupling_size_MHz": 0.189, "highest_NQR_line_MHz": 0.145}, "H8": {"Vzz_1e21_V_per_m2": 2.68, "asymmetry": 0.03, "isotope": "2H", "quadrupole_coupling_size_MHz": 0.185, "highest_NQR_line_MHz": 0.14}, "C1": {"Vzz_1e21_V_per_m2": 3.91, "asymmetry": 0.18}, "C2": {"Vzz_1e21_V_per_m2": 3.33, "asymmetry": 0.26}, "C3": {"Vzz_1e21_V_per_m2": 3.38, "asymmetry": 0.25}, "C4": {"Vzz_1e21_V_per_m2": 3.27, "asymmetry": 0.19}, "C5": {"Vzz_1e21_V_per_m2": 3.2, "asymmetry": 0.2}, "C6": {"Vzz_1e21_V_per_m2": -0.87, "asymmetry": 0.74}, "C7": {"Vzz_1e21_V_per_m2": 0.86, "asymmetry": 0.96}, "O": {"Vzz_1e21_V_per_m2": -15.7, "asymmetry": 0.23, "Vzz_axis": "along a", "isotope": "17O", "quadrupole_coupling_size_MHz": 9.74, "highest_NQR_line_MHz": 2.89}}}, "ground_state": {"method": "r²SCAN+rVV10", "program": "dft", "energy_above_hull_meV_per_atom": 212, "magnetic_order": "none"}, "notes_on_the_results": {"notes": ["In 10²¹ V/m², Vzz comes out as −3.02 (asymmetry 0.17) at Pd. That isn't given as a value, since it's what is left of large parts that cancel, on which our codes have disagreed.", "By Löwdin's projections, O's p orbital along the axis of Vzz holds 1.85 electrons, and the two across it 1.48 each on average. These counts move charge from anions to cations, so they compare only between sites with like neighbours, and to about 0.03 electron. In our tests such counts followed large changes of a gradient, but not always those of about 10%.", "Where the asymmetry is near 1, Vzz's sign and axis say little.", "The remaining notes are on the crystal's structure and ground state.", "Its volume ends 5% smaller than in the measured structure from which it began. The calculation leaves out thermal and zero-point expansion.", "The crystal's relaxation began in space group P2_1 with 66 atoms in the primitive cell, and ended within 0.03 Å of the higher symmetry of space group C222_1."]}, "run_times": {"this_property": ["r²SCAN+rVV10 single point with electric field gradients (66 atoms, 72 k-points): 45 s on 16 vCPUs (Intel Xeon).", "r²SCAN+rVV10 single point (66 atoms, 72 k-points): 61 s on 16 vCPUs (Intel Xeon).", "Together these used 28 vCPU-minutes."]}}